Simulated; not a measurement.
{"title": "First ligand exchange, on hydroxylated monoclinic HfO₂(-111), with 2.3 terminal OH and 2.3 bridging OH per nm²: Cu(hfac)₂ binds at O–H and loses hfac as Hhfac", "sort": "first ligand exchange", "process": "Steps of this sort occur in a precursor's half-cycle of atomic layer deposition. These molecules and this surface are one of many combinations that were calculated for comparison, and need not be a working process.", "equation": "O–H* + Cu(hfac)₂ → O–Cu(hfac)* + Hhfac", "notation": "A star marks what is bound to the surface. hfac is hexafluoroacetylacetonato.", "surface": "hydroxylated monoclinic HfO₂(-111), with 2.3 terminal OH and 2.3 bridging OH per nm²", "molecules": ["Cu(hfac)₂, bis(hexafluoroacetylacetonato)copper", "Hhfac, hexafluoroacetylacetone (enol)"], "series": [{"series": "on several surfaces: Cu(hfac)₂ binds at X–H and loses hfac as Hhfac", "what_changes": "the surface", "here": "hydroxylated monoclinic HfO₂(-111), with 2.3 terminal OH and 2.3 bridging OH per nm²"}, {"series": "on hydroxylated monoclinic HfO₂(-111), with 2.3 terminal OH and 2.3 bridging OH per nm²: M(hfac)₂ binds at O–H and loses hfac as Hhfac", "what_changes": "the central atom M", "here": "Cu"}, {"series": "on hydroxylated monoclinic HfO₂(-111), with 2.3 terminal OH and 2.3 bridging OH per nm²: CuL₂ binds at O–H and loses L as HL", "what_changes": "the ligand L", "here": "hfac"}, {"series": "on hydroxylated monoclinic HfO₂(-111), with 2.3 terminal OH and 2.3 bridging OH per nm²: a precursor of Cu binds at O–H and loses hfac as Hhfac", "what_changes": "the rest of the precursor", "here": "Cu(hfac)₂"}], "method": {"slab": "The slab was cut from the bulk crystal, with 3 trilayers, of which the lowest is held. Water was split on it, at places that were sought with the learned potential PET-MAD and ranked in r²SCAN+rVV10. Its back has the same ending, which is held too. The cell has r²SCAN+rVV10's own lattice constants. A terminal OH can lean over to bridge two Hf at almost no change of energy, so an adsorbate can move it. On the like face of ZrO₂ every OH is bridging. For this record DFT relaxed all but the 45 held atoms of the slab's 126 (Hf₃₆H₁₂O₇₈), in a periodic cell of 11.87 by 12.09 Å at 114° (1.31 nm²) that is 30 Å high.", "dft": "Plane-wave PAW DFT in our DFT code, with a cutoff of 570 eV (around which the plane waves fade out), the Γ point alone, Gaussian smearing of 0.01 eV and a dipole correction. Each gas is one molecule in a box, at the same cutoff. Structures were converged on r²SCAN+rVV10's own forces, to 0.03 eV/Å unless a doubt says otherwise, by our optimiser, in which a learned potential only chooses the next point. Each energy is then a single point with a search for lower electronic states, magnetic ones included. The values in HSE06-D3(BJ), rev-vdW-DF2, RPBE and ωB97M-V are such single points on r²SCAN+rVV10's structures, and not those methods' own minima or saddles. RPBE has no dispersion term, so can put a state that dispersion binds, as it does a large adsorbed molecule, far too high.", "search": "Paths were searched with the potential PET-MAD (PET-MAD-S 1.6, learned from r²SCAN without spin), with D3(BJ) added. From 26 choices of reacting atoms it relaxed 212 poses with the bonds half made, tried to climb from 33 of them to saddles, and drove the bonds from 20 other starts, and found 12 paths, repeats included. The choices were of these sorts: at an OH bonded to one Hf, with that group's own hydrogen; at an OH bonded to two Hf, with that group's own hydrogen; at an OH bonded to two Hf, with the proton of a neighbour, an OH bonded to one Hf; at an OH bonded to one Hf, with the proton of a neighbour, an OH bonded to two Hf; at an O atom bonded to three Hf, with the proton of a neighbour, an OH bonded to two Hf; at an O atom bonded to three Hf, with the proton of a neighbour, an OH bonded to one Hf; at an OH bonded to one Hf, with that group's own hydrogen, from a start that also touches an O atom bonded to three Hf; at an OH bonded to two Hf, with that group's own hydrogen, from a start that also touches an OH bonded to one Hf; and 2 more. A second learned potential made 187 further searches for saddles and relaxed 200 poses of the adsorbed gas. The path that is given began as the second potential's proposal. 5 of the lowest paths were then tried in DFT. The record gives one that runs downhill from the gas if there is one, and otherwise the lowest, preferring those without side reactions. Each saddle has a negative curvature in DFT, and was followed down on both sides. A lower path, or another reaction altogether, may exist. Any barrier between the gas and the path's start wasn't searched for in DFT.", "zero_point_terms": "They are harmonic, from the vibrations of 14 atoms at and around the reacting bonds, with all the others held. Each is for r²SCAN+rVV10's own states, and needn't suit a method whose value is between others. None is given for a value whose free molecule isn't wholly among those atoms. ", "warnings": "The optimiser's points go through the program's interface for dynamics, which can warn of a trajectory's energy whenever the search jumps to an unrelated structure. A real change of electronic state at a given structure shows against its single point, and is then listed as a doubt."}, "known_errors": ["This sort of step missed our check against measurements. Against 4 measured apparent activation energies, of silanes with silica's OH and of water with Al–CH₃, with zero-point terms added, r²SCAN+rVV10 was off by 0.27 eV on average (31% of their mean size), and too low in 2. On the same structures the error was 0.26 eV (30%) in HSE06-D3(BJ), 0.28 eV (33%) in rev-vdW-DF2, 0.48 eV (56%) in RPBE. Of 5 differences over 0.3 eV between those cases, r²SCAN+rVV10 had the right sign in 3, and was off by 0.45 eV (55%) on average. One reference was measured in supercritical CO₂, and one is our slope through two measured rates. No barrier of a metal precursor, or on a nitride, was checked. As a rough test of energies, one molecule's ligand exchanges in r²SCAN+rVV10 released this share of a whole cycle's measured heat, which includes the film's condensation: 72% for Al₂O₃.", "In 97 random steps of this kind, searched with one potential, a second search with twice the tries found a path more than 0.1 eV lower, or one with no barrier, in 16, where barriers averaged 0.9 eV. Three slower ones hadn't ended, and neither search can find a mechanism that wasn't among its routes.", "On our structures, mostly of non-metals, VASP's single points repeated 133 of r²SCAN+rVV10's barriers to 0.008 eV on average (1% of their mean size), and 159 reaction energies to 0.012 eV (1%). A finer k-mesh moved such values by under 0.01 eV on average (under 1%), and by 0.17 eV at most.", "Energies are electronic ones, extrapolated to no smearing, with no zero-point, thermal or entropy terms and no spin–orbit coupling. They hold for this slab and coverage, and the slab's size wasn't varied for this case."], "doubts": ["Some of these results are doubtful; see the notes after them."], "reacting_bonds": {"site_and_mechanism": "at an OH bonded to two Hf, with that group's own hydrogen, from a start that also touches an OH bonded to one Hf", "bonds_to_form": ["H119–O133", "Cu127–O116"], "bonds_to_break": ["O116–H119"], "pairs_that_the_search_drew_together": ["Cu127–O122"], "bonds_free_to_break_or_stay": ["Cu127–O133", "Cu127–O140"]}, "outcome": "Three saddles were found on the path. The path's largest rise is from the adsorbed complex to the products apart.", "values": [{"quantity": "barrier", "definition": "The energy of saddle 3 less that of the adsorbed complex. It's the path's largest rise from a minimum to a later saddle. The path itself starts 0.66 eV above the latter, and no barrier between those two was calculated.", "eV": {"r²SCAN+rVV10": 1.14, "HSE06-D3(BJ)": 1.12, "rev-vdW-DF2": 0.97, "RPBE": 0.7, "ωB97M-V": 1.2}, "agreement": "The slab's 4 methods with dispersion span 0.23 eV, or 20% of r²SCAN+rVV10's value.", "zero_point_term_to_add_eV": {"r²SCAN+rVV10": -0.05}}, {"quantity": "saddle's energy from the gas", "definition": "The energy of saddle 3 less that of the reactants apart. It's negative where the saddle lies below the gas's level.", "eV": {"r²SCAN+rVV10": -1.54, "HSE06-D3(BJ)": -1.38, "rev-vdW-DF2": -0.89, "RPBE": 1.53, "ωB97M-V": -1.61}, "agreement": "The slab's 4 methods with dispersion agree on the sign, and span 0.72 eV, or 47% of r²SCAN+rVV10's value. RPBE, without dispersion, has the opposite sign to r²SCAN+rVV10."}, {"quantity": "reverse barrier, out of an earlier well", "definition": "The energy of saddle 2 less that of intermediate 3. It's the largest such rise on the way back from the path's end. Intermediate 3 comes before the step's own change is complete, and from the path's end back to it the largest rise is only 0.07 eV in r²SCAN+rVV10.", "eV": {"r²SCAN+rVV10": 0.39, "HSE06-D3(BJ)": 0.36, "rev-vdW-DF2": 0.4, "RPBE": 0.54, "ωB97M-V": 0.38}, "agreement": "The slab's 4 methods with dispersion span 0.04 eV, or 10% of r²SCAN+rVV10's value.", "zero_point_term_to_add_eV": {"r²SCAN+rVV10": -0.02}}, {"quantity": "largest rise", "definition": "Each method's own largest rise from one state to a later one, between the reactants and the products, among the states that it calculated. In r²SCAN+rVV10 it's from the adsorbed complex to the products apart.", "eV": {"r²SCAN+rVV10": 2.38, "HSE06-D3(BJ)": 2.11, "rev-vdW-DF2": 1.79, "RPBE": 1.53, "ωB97M-V": 2.42}, "agreement": "The slab's 4 methods with dispersion span 0.63 eV, or 26% of r²SCAN+rVV10's value."}, {"quantity": "adsorption energy", "definition": "The energy of the adsorbed complex less that of the reactants apart. It's negative where the gas binds. The value includes a change in the gas, in which Cu127–O140 parted. Only places near the reacting sites were searched.", "eV": {"r²SCAN+rVV10": -2.68, "HSE06-D3(BJ)": -2.5, "rev-vdW-DF2": -1.87, "RPBE": 0.83, "ωB97M-V": -2.8}, "agreement": "The slab's 4 methods with dispersion agree on the sign, and span 0.93 eV, or 35% of r²SCAN+rVV10's value. RPBE, without dispersion, has the opposite sign to r²SCAN+rVV10."}, {"quantity": "reaction energy", "definition": "The energy of the products apart less that of the reactants apart. It's negative where the step releases energy. The surface after was relaxed from this path's end, and may not be in its lowest form.", "eV": {"r²SCAN+rVV10": -0.3, "HSE06-D3(BJ)": -0.4, "rev-vdW-DF2": -0.08, "RPBE": 0.73, "ωB97M-V": -0.39}, "agreement": "The slab's 4 methods with dispersion agree on the sign, and span 0.32 eV, or 107% of r²SCAN+rVV10's value. RPBE, without dispersion, has the opposite sign to r²SCAN+rVV10."}, {"quantity": "reaction energy to the lowest product found", "definition": "The same equation's energy, to the lowest product of a separate search over sites and conformers, which a learned potential proposed and DFT relaxed. No path to that product was calculated. This case's series take this value. Its route or site, before it relaxed: at an OH bonded to two Hf, with that group's own hydrogen. In it O115 is bonded to Cu127, Hf108 and Hf92; Cu127 is bonded to O115, O140, O133 and O110. It's the lower of the two in r²SCAN+rVV10, but in RPBE the product of the plain reaction energy lies lower.", "eV": {"r²SCAN+rVV10": -0.46, "HSE06-D3(BJ)": -0.43, "rev-vdW-DF2": -0.13, "RPBE": 1.1, "ωB97M-V": -0.49}, "agreement": "The slab's 4 methods with dispersion agree on the sign, and span 0.36 eV, or 78% of r²SCAN+rVV10's value. RPBE, without dispersion, has the opposite sign to r²SCAN+rVV10."}, {"quantity": "reaction energy before anything leaves", "definition": "The energy of the path's end less that of the reactants apart.", "eV": {"r²SCAN+rVV10": -1.6, "HSE06-D3(BJ)": -1.43, "rev-vdW-DF2": -0.96, "RPBE": 1.41, "ωB97M-V": -1.71}, "agreement": "The slab's 4 methods with dispersion agree on the sign, and span 0.75 eV, or 47% of r²SCAN+rVV10's value. RPBE, without dispersion, has the opposite sign to r²SCAN+rVV10."}, {"quantity": "desorption energy of what leaves", "definition": "The energy of the products apart less that of the path's end. It includes the surface's relaxation afterwards, and no barrier to it was searched for.", "eV": {"r²SCAN+rVV10": 1.3, "HSE06-D3(BJ)": 1.04, "rev-vdW-DF2": 0.88, "RPBE": -0.68, "ωB97M-V": 1.32}, "agreement": "The slab's 4 methods with dispersion agree on the sign, and span 0.44 eV, or 34% of r²SCAN+rVV10's value. RPBE, without dispersion, has the opposite sign to r²SCAN+rVV10."}], "notes": ["Where two minima follow each other on the path, the saddle between them wasn't located. They can differ in conformation or in bonding.", "No rate is given, since the barrier or the vibrations that were calculated don't support one."], "states": {"about": "All of these are r²SCAN+rVV10's, unless a key names another method. An atom's number is its place in the cell, and a bonded neighbour is any atom within about 1.3 times the sum of the covalent radii, which at a saddle can be a mere contact. Energies count from the surface before the step, with any arriving gas far away. An imaginary wavenumber is from DFT's curvature along a direction that the optimiser's model gave, so its size is a lower limit. Stiff vibrations are the harmonic ones above 1300 cm⁻¹, of the atoms around the reacting bonds alone. Atoms' moments are Hirshfeld's. A slab's gap and edges are those of the whole thin slab at its k-points, surface states and underside included, so they aren't the material's own. Where a molecule has no bound empty level, its LUMO is a state of its box. The dipole is the whole cell's, and is positive where its positive end is on top.", "in_order": [{"state": "the surface before the step", "is": "a minimum", "lengths_Å": {"O116–H119": 0.99}, "stiff_vibrations_per_cm": [3173, 3842], "bonded_neighbours_Å": {"O116": "H119 0.99, Hf107 2.12, Hf91 2.17", "H119": "O116 0.99", "O122": "H125 0.96, Hf98 2.03"}, "bader_charges_e": {"O116": -1.32, "H119": 0.63, "O122": -1.25}, "gap_eV": {"r²SCAN+rVV10": 4.86, "HSE06-D3(BJ)": 5.98}, "band_edges_from_the_vacuum_eV": {"r²SCAN+rVV10": {"highest_filled": -7.01, "lowest_empty": -2.15}, "HSE06-D3(BJ)": {"highest_filled": -7.74, "lowest_empty": -1.76}}, "dipole_e_Å": 0.01}, {"state": "the arriving gas", "is": "a molecule of CuC₁₀H₂O₄F₁₂", "lengths_Å": {"Cu127–O133": 1.91, "Cu127–O140": 1.91}, "stiff_vibrations_per_cm": [1476, 1612], "bonded_neighbours_Å": {"Cu127": "O140 1.91, O147 1.91, O133 1.91, O154 1.91", "O133": "C132 1.26, Cu127 1.91", "O140": "C135 1.26, Cu127 1.91"}, "bader_charges_e": {"Cu127": 1.24, "O133": -1.15, "O140": -1.15}, "moments_muB": {"molecule": 1.0, "Cu127": 0.63}, "homo_lumo_gap_eV": {"r²SCAN+rVV10": 1.88, "HSE06-D3(BJ)": 4.08}}, {"state": "the adsorbed complex", "is": "a minimum off the path, the lowest that was found with the gas whole, which may lie at another site", "energy_eV": -2.68, "lengths_Å": {"Cu127–O133": 2.24, "Cu127–O140": 2.49, "O140–Hf107": 2.19, "O147–Hf100": 2.35}, "stiff_vibrations_per_cm": [1501, 1645, 2987, 3829], "bonded_neighbours_Å": {"Hf100": "O79 2.01, O94 2.09, O112 2.09, O103 2.14, O88 2.21, O109 2.22, O147 2.35", "Hf107": "O96 2.00, O83 2.07, O85 2.10, O114 2.17, O140 2.19, O109 2.22, O116 2.24", "Cu127": "O154 1.91, O109 1.96, O147 2.03, O116 2.05", "O133": "C132 1.24", "O140": "C135 1.26, Hf107 2.19", "O147": "C146 1.27, Cu127 2.03, Hf100 2.35"}, "bader_charges_e": {"Hf100": 2.72, "Hf107": 2.74, "Cu127": 1.27, "O133": -1.2, "O140": -1.26, "O147": -1.23, "sum over the atoms from the gas": -0.24}, "moments_muB": {"cell": 1.0, "Cu127": 0.68}, "gap_eV": {"r²SCAN+rVV10": 1.75, "HSE06-D3(BJ)": 3.68}, "dipole_e_Å": -0.02, "other_bonds_since_the_reactants": "Hf100–O147, Hf102–F138, Hf106–F144, Hf107–O140 and O109–Cu127 formed"}, {"state": "the path's start", "is": "a minimum", "energy_eV": -2.02, "lengths_Å": {"H119–O133": 3.43, "Cu127–O116": 2.04, "O116–H119": 0.97, "Cu127–O122": 1.93, "Cu127–O133": 2.17, "Cu127–O140": 1.98}, "other_bonds_since_the_reactants": "Hf107–O154 and Hf108–F130 formed, and Cu127–O154 parted"}, {"state": "saddle 1", "is": "a saddle", "energy_eV": -1.85, "lengths_Å": {"H119–O133": 2.78, "Cu127–O116": 1.95, "O116–H119": 1.0, "Cu127–O122": 2.06, "Cu127–O133": 1.98, "Cu127–O140": 2.82}, "angles_deg": {"O116–H119–O133": 82, "Cu127–O133–H119": 52, "H119–O116–Cu127": 91, "O133–Cu127–O116": 92, "O140–Cu127–O116": 62}, "imaginary_wavenumber_per_cm": 23, "stiff_vibrations_per_cm": [1525, 1653, 3114, 3797], "bonded_neighbours_Å": {"O116": "H119 1.00, Cu127 1.95, Hf91 2.20, Hf107 2.24", "H119": "O116 1.00", "O122": "H125 0.96, Cu127 2.06, Hf98 2.07", "Cu127": "O147 1.90, O116 1.95, O133 1.98, O154 2.05, O122 2.06", "O133": "C132 1.25, Cu127 1.98", "O140": "C135 1.25"}, "bader_charges_e": {"O116": -1.29, "H119": 0.64, "O122": -1.25, "Cu127": 1.3, "O133": -1.19, "O140": -1.21}, "moments_muB": {"cell": 1.0, "Cu127": 0.7}, "gap_eV": {"r²SCAN+rVV10": 1.51, "HSE06-D3(BJ)": 3.48}, "dipole_e_Å": -0.15, "other_bonds_since_the_reactants": "Hf107–O154 and Hf108–F130 formed"}, {"state": "intermediate 1", "is": "a minimum", "energy_eV": -1.86, "lengths_Å": {"H119–O133": 2.72, "Cu127–O116": 1.94, "O116–H119": 1.02, "Cu127–O122": 2.04, "Cu127–O133": 1.98, "Cu127–O140": 3.05}, "other_bonds_since_the_reactants": "Hf107–O154 and Hf108–F130 formed"}, {"state": "saddle 2", "is": "a saddle", "energy_eV": -1.81, "lengths_Å": {"H119–O133": 2.55, "Cu127–O116": 1.94, "O116–H119": 0.99, "Cu127–O122": 1.97, "Cu127–O133": 1.97, "Cu127–O140": 3.79}, "angles_deg": {"O116–H119–O133": 88, "Cu127–O133–H119": 61, "H119–O116–Cu127": 103, "O133–Cu127–O116": 88, "O140–Cu127–O116": 47}, "imaginary_wavenumber_per_cm": 25, "stiff_vibrations_per_cm": [1523, 1651, 3220, 3783], "bonded_neighbours_Å": {"O116": "H119 0.99, Cu127 1.94, Hf91 2.20, Hf107 2.26", "H119": "O116 0.99", "O122": "H125 0.96, Cu127 1.97, Hf98 2.09", "Cu127": "O147 1.91, O116 1.94, O122 1.97, O133 1.97, O154 2.13", "O133": "C132 1.24, Cu127 1.97", "O140": "C135 1.25"}, "bader_charges_e": {"O116": -1.28, "H119": 0.64, "O122": -1.23, "Cu127": 1.3, "O133": -1.22, "O140": -1.23}, "moments_muB": {"cell": 1.0, "Cu127": 0.7}, "gap_eV": {"r²SCAN+rVV10": 1.44, "HSE06-D3(BJ)": 3.13}, "dipole_e_Å": -0.16, "other_bonds_since_the_reactants": "Hf107–O154 and Hf108–F130 formed"}, {"state": "intermediate 2", "is": "a minimum", "energy_eV": -2.17, "lengths_Å": {"H119–O133": 1.99, "Cu127–O116": 1.93, "O116–H119": 0.98, "Cu127–O122": 1.94, "Cu127–O133": 2.03, "Cu127–O140": 4.45}, "other_bonds_since_the_reactants": "Hf100–O140, Hf106–F138 and Hf107–O154 formed"}, {"state": "intermediate 3", "is": "a minimum", "energy_eV": -2.2, "lengths_Å": {"H119–O133": 1.96, "Cu127–O116": 1.94, "O116–H119": 0.98, "Cu127–O122": 1.93, "Cu127–O133": 2.0, "Cu127–O140": 4.52}, "stiff_vibrations_per_cm": [1504, 1636, 3544, 3771], "bonded_neighbours_Å": {"O116": "H119 0.98, Cu127 1.94, Hf91 2.17, Hf107 2.27", "H119": "O116 0.98", "O122": "H125 0.96, Cu127 1.93, Hf98 2.14", "Cu127": "O147 1.89, O122 1.93, O116 1.94, O133 2.00", "O133": "C132 1.26, Cu127 2.00", "O140": "C135 1.25, Hf100 2.30"}, "bader_charges_e": {"O116": -1.27, "H119": 0.63, "O122": -1.22, "Cu127": 1.27, "O133": -1.2, "O140": -1.25}, "moments_muB": {"cell": 1.0, "Cu127": 0.68}, "gap_eV": {"r²SCAN+rVV10": 1.98, "HSE06-D3(BJ)": 3.75}, "dipole_e_Å": -0.12, "other_bonds_since_the_reactants": "Hf100–O140, Hf106–F138 and Hf107–O154 formed"}, {"state": "saddle 3", "is": "a saddle", "energy_eV": -1.54, "lengths_Å": {"H119–O133": 1.04, "Cu127–O116": 1.92, "O116–H119": 1.56, "Cu127–O122": 1.89, "Cu127–O133": 2.45, "Cu127–O140": 4.86}, "angles_deg": {"O116–H119–O133": 138, "Cu127–O133–H119": 71, "H119–O116–Cu127": 83, "O133–Cu127–O116": 66, "O140–Cu127–O116": 43}, "imaginary_wavenumber_per_cm": 137, "stiff_vibrations_per_cm": [1468, 1663, 2513, 3795], "bonded_neighbours_Å": {"O116": "Cu127 1.92, Hf91 2.11, Hf107 2.15", "H119": "O133 1.04", "O122": "H125 0.96, Cu127 1.89, Hf98 2.11", "Cu127": "O122 1.89, O147 1.91, O116 1.92, O154 2.02", "O133": "H119 1.04, C132 1.31", "O140": "C135 1.23, Hf100 2.33"}, "bader_charges_e": {"O116": -1.28, "H119": 0.67, "O122": -1.22, "Cu127": 1.24, "O133": -1.23, "O140": -1.24}, "moments_muB": {"cell": 1.0, "Cu127": 0.67}, "gap_eV": {"r²SCAN+rVV10": 1.92, "HSE06-D3(BJ)": 3.91}, "dipole_e_Å": 0.15, "other_bonds_since_the_reactants": "Hf100–O140, Hf106–F138 and Hf107–O154 formed"}, {"state": "the path's end", "is": "a minimum", "energy_eV": -1.6, "lengths_Å": {"H119–O133": 0.99, "Cu127–O116": 1.85, "O116–H119": 2.4, "Cu127–O122": 1.91, "Cu127–O133": 2.56, "Cu127–O140": 4.75}, "stiff_vibrations_per_cm": [1378, 1462, 1626, 3389, 3782], "bonded_neighbours_Å": {"O116": "Cu127 1.85, Hf91 2.05, Hf107 2.11", "H119": "O133 0.99", "O122": "H125 0.96, Cu127 1.91, Hf98 2.12", "Cu127": "O116 1.85, O147 1.90, O122 1.91, O154 2.06", "O133": "H119 0.99, C132 1.32", "O140": "C135 1.24, Hf100 2.45"}, "bader_charges_e": {"O116": -1.26, "H119": 0.66, "O122": -1.22, "Cu127": 1.24, "O133": -1.19, "O140": -1.23}, "moments_muB": {"cell": 1.0, "Cu127": 0.67}, "gap_eV": {"r²SCAN+rVV10": 1.92, "HSE06-D3(BJ)": 3.83}, "dipole_e_Å": 0.26, "other_bonds_since_the_reactants": "Hf100–O140, Hf106–F138 and Hf107–O154 formed"}, {"state": "the surface after the step", "is": "a minimum", "lengths_Å": {"Cu127–O116": 1.83, "Cu127–O122": 1.91}, "stiff_vibrations_per_cm": [3786], "bonded_neighbours_Å": {"O116": "Cu127 1.83, Hf91 2.05, Hf107 2.10", "O122": "H125 0.96, Cu127 1.91, Hf98 2.13", "Cu127": "O116 1.83, O147 1.89, O122 1.91, O154 2.05"}, "bader_charges_e": {"O116": -1.25, "O122": -1.22, "Cu127": 1.23}, "moments_muB": {"cell": 1.0, "Cu127": 0.66}, "gap_eV": {"r²SCAN+rVV10": 1.82, "HSE06-D3(BJ)": 3.73}, "band_edges_from_the_vacuum_eV": {"r²SCAN+rVV10": {"highest_filled": -6.6, "lowest_empty": -4.77}, "HSE06-D3(BJ)": {"highest_filled": -7.52, "lowest_empty": -3.78}}, "dipole_e_Å": 0.14, "other_bonds_since_the_reactants": "Hf107–O154 formed"}, {"state": "the leaving gas", "is": "a molecule of C₅H₂O₂F₆", "lengths_Å": {"H119–O133": 1.01}, "stiff_vibrations_per_cm": [1388, 1543, 1665, 2892], "bonded_neighbours_Å": {"H119": "O133 1.01", "O133": "H119 1.01, C132 1.31", "O140": "C135 1.23"}, "bader_charges_e": {"H119": 0.65, "O133": -1.16, "O140": -1.15}, "homo_lumo_gap_eV": {"r²SCAN+rVV10": 3.76, "HSE06-D3(BJ)": 4.67}}]}, "structures": {"about": "Positions in Å of the reacting groups and the atoms that hold them, with the vacuum along +z. The slab is periodic in its plane, so two bonded atoms may be printed a cell apart. The minima and saddles are r²SCAN+rVV10's.", "the path's start": "Hf91 2.16 9.02 14.45; Hf98 2.65 12.95 14.77; Hf100 -1.11 6.89 14.82; Hf106 -1.26 3.48 15.04; Hf107 -0.67 10.88 15.16; Hf108 5.02 7.13 15.10; O116 1.10 9.88 16.18; H119 0.69 9.08 16.54; O122 2.51 12.32 16.77; H125 3.38 12.35 17.19; Cu127 1.52 11.03 17.81; F128 5.09 7.57 19.58; C129 4.72 8.15 18.45; F130 4.62 7.11 17.51; F131 5.68 8.96 18.03; C132 3.36 8.85 18.56; O133 3.36 10.08 18.46; C134 2.27 7.98 18.78; C135 0.98 8.46 18.93; C136 -0.16 7.44 19.09; F137 -1.08 7.85 19.96; F138 -0.80 7.33 17.87; F139 0.25 6.23 19.43; O140 0.58 9.66 18.87; H141 2.44 6.92 18.84; F142 1.12 15.01 20.19; C143 0.58 13.92 20.76; F144 -0.54 14.31 21.39; F145 1.43 13.46 21.68; C146 0.32 12.86 19.67; O147 1.38 12.40 19.19; C148 -1.01 12.56 19.36; C149 -1.47 11.74 18.34; C150 -2.93 11.29 18.45; F151 -3.68 12.10 19.20; F152 -2.97 10.07 19.01; F153 -3.50 11.21 17.24; O154 -0.83 11.25 17.37; H155 -1.76 12.96 20.03", "saddle 1": "Hf91 2.16 9.01 14.46; Hf98 2.66 12.96 14.78; Hf100 -1.11 6.89 14.83; Hf106 -1.26 3.48 15.03; Hf107 -0.66 10.86 15.13; Hf108 5.02 7.14 15.10; O116 1.10 9.93 16.15; H119 0.71 9.21 16.73; O122 2.48 12.58 16.80; H125 3.34 12.61 17.25; Cu127 1.46 11.04 17.71; F128 4.90 7.60 19.68; C129 4.55 8.17 18.53; F130 4.74 7.17 17.56; F131 5.38 9.14 18.25; C132 3.07 8.60 18.49; O133 2.91 9.83 18.31; C134 2.17 7.55 18.67; C135 0.77 7.64 18.54; C136 -0.09 6.42 18.89; F137 -0.99 6.75 19.83; F138 -0.79 6.03 17.80; F139 0.59 5.36 19.34; O140 0.10 8.61 18.12; H141 2.58 6.59 18.93; F142 2.00 14.19 20.92; C143 1.05 13.30 21.20; F144 0.03 13.95 21.77; F145 1.54 12.44 22.10; C146 0.64 12.55 19.92; O147 1.61 11.99 19.36; C148 -0.71 12.54 19.56; C149 -1.21 11.88 18.45; C150 -2.74 11.76 18.42; F151 -3.32 12.95 18.59; F152 -3.14 10.96 19.41; F153 -3.18 11.23 17.28; O154 -0.56 11.31 17.52; H155 -1.42 13.01 20.22", "saddle 2": "Hf91 2.17 9.02 14.43; Hf98 2.66 12.96 14.76; Hf100 -1.11 6.90 14.88; Hf106 -1.26 3.49 15.04; Hf107 -0.67 10.86 15.12; Hf108 5.01 7.14 15.11; O116 1.05 9.81 16.15; H119 0.66 9.01 16.59; O122 2.50 12.40 16.77; H125 3.36 12.46 17.21; Cu127 1.50 10.95 17.65; F128 4.47 7.16 19.79; C129 4.13 7.88 18.72; F130 4.50 7.10 17.62; F131 4.86 8.97 18.68; C132 2.61 8.16 18.63; O133 2.31 9.36 18.51; C134 1.80 7.03 18.73; C135 0.51 6.83 18.21; C136 -0.24 5.60 18.76; F137 -1.14 6.03 19.67; F138 -0.94 4.96 17.81; F139 0.54 4.70 19.37; O140 -0.12 7.53 17.39; H141 2.27 6.16 19.17; F142 2.15 14.32 20.55; C143 1.21 13.47 20.96; F144 0.21 14.18 21.50; F145 1.72 12.69 21.92; C146 0.74 12.60 19.77; O147 1.67 11.94 19.27; C148 -0.62 12.63 19.42; C149 -1.20 11.89 18.40; C150 -2.73 11.88 18.43; F151 -3.23 13.12 18.54; F152 -3.15 11.18 19.50; F153 -3.25 11.30 17.35; O154 -0.62 11.18 17.52; H155 -1.28 13.21 20.05", "saddle 3": "Hf91 2.12 9.06 14.52; Hf98 2.68 12.97 14.74; Hf100 -1.13 6.89 14.92; Hf106 -1.25 3.48 15.05; Hf107 -0.63 10.83 15.13; Hf108 5.00 7.15 15.04; O116 1.07 9.96 16.12; H119 0.79 9.03 17.35; O122 2.62 12.45 16.79; H125 3.50 12.40 17.17; Cu127 1.29 11.31 17.47; F128 2.58 7.60 21.04; C129 2.12 8.58 20.26; F130 3.17 9.27 19.80; F131 1.39 9.41 21.03; C132 1.27 8.07 19.10; O133 0.85 9.07 18.38; C134 0.99 6.75 18.98; C135 0.03 6.21 18.07; C136 -0.54 4.85 18.56; F137 -1.42 5.12 19.54; F138 -1.23 4.18 17.61; F139 0.38 4.02 19.05; O140 -0.55 6.82 17.18; H141 1.43 6.08 19.71; F142 1.25 14.19 21.16; C143 0.99 12.89 21.34; F144 0.04 12.78 22.29; F145 2.09 12.30 21.79; C146 0.54 12.27 20.00; O147 1.49 12.08 19.21; C148 -0.82 12.06 19.79; C149 -1.35 11.53 18.62; C150 -2.86 11.28 18.62; F151 -3.53 12.21 19.32; F152 -3.10 10.08 19.18; F153 -3.35 11.27 17.39; O154 -0.72 11.16 17.59; H155 -1.50 12.30 20.59", "the path's end": "Hf91 2.11 9.07 14.52; Hf98 2.66 12.97 14.75; Hf100 -1.13 6.88 14.90; Hf106 -1.26 3.47 15.05; Hf107 -0.61 10.83 15.13; Hf108 5.00 7.15 15.03; O116 1.11 10.02 16.04; H119 0.26 8.47 17.67; O122 2.57 12.44 16.80; H125 3.46 12.41 17.17; Cu127 1.36 11.14 17.49; F128 2.62 7.51 21.07; C129 2.09 8.47 20.31; F130 3.09 9.19 19.78; F131 1.37 9.28 21.10; C132 1.22 7.89 19.21; O133 0.72 8.86 18.45; C134 0.97 6.57 19.09; C135 0.04 6.08 18.12; C136 -0.56 4.71 18.53; F137 -1.41 4.95 19.55; F138 -1.30 4.11 17.57; F139 0.35 3.84 18.96; O140 -0.52 6.78 17.27; H141 1.42 5.89 19.79; F142 1.33 13.98 21.23; C143 1.10 12.66 21.38; F144 0.18 12.51 22.34; F145 2.23 12.09 21.79; C146 0.64 12.08 20.03; O147 1.58 11.81 19.25; C148 -0.74 11.96 19.81; C149 -1.30 11.48 18.64; C150 -2.82 11.28 18.65; F151 -3.44 12.23 19.37; F152 -3.10 10.09 19.22; F153 -3.34 11.29 17.43; O154 -0.70 11.09 17.59; H155 -1.40 12.23 20.61"}, "notes_on_the_results": {"doubts": ["The path's start lies 0.66 eV above the adsorbed complex. No path up to it was converged, so a higher saddle may lie there. Or a much easier way may start from that complex.", "Another proposed path, which might be lower, came to nothing in DFT. It reacted in another way first."]}, "run_times": ["search for the step's paths with the learned potential PET-MAD and D3(BJ) (155 atoms): 13,067 s on 16 vCPUs (AMD EPYC).", "first guesses at the step's saddles with the learned potential PET-MAD and D3(BJ) (155 atoms): 462 s on 16 vCPUs (Intel Xeon).", "searches for saddles and their ends with a learned potential, and not DFT, 3 runs (155 atoms): 47 to 774 s each on one shared H100.", "turning groups about their bonds, with no energies: 4 s on 4 vCPUs (AMD EPYC).", "relaxations with a learned potential, and not DFT, 2 runs (140 to 155 atoms): 46 to 60 s each on one shared H100.", "checks of the proposed structures with the learned potential PET-MAD and D3(BJ), 2 runs (155 atoms): 104 to 1,062 s each on 8 vCPUs (AMD EPYC, Intel Xeon).", "r²SCAN+rVV10 relaxation in our DFT code, with the learned potential PET-MAD choosing the steps, 11 runs (126 to 155 atoms): 47 to 711 s each on 16 vCPUs (AMD EPYC, Intel Xeon).", "r²SCAN+rVV10 single point in our DFT code, with a search for lower electronic states, 19 runs (126 to 155 atoms): 109 to 682 s each on 16 vCPUs (AMD EPYC, Intel Xeon, Intel Xeon 6975P-C).", "r²SCAN+rVV10 relaxation of a molecule in our DFT code, with the learned potential PET-MAD choosing the steps (29 atoms): 116 s on 16 vCPUs (AMD EPYC).", "r²SCAN+rVV10 single point of a molecule in our DFT code, with a search for lower electronic states (29 atoms): 62 s on 16 vCPUs (AMD EPYC).", "r²SCAN+rVV10 search for saddles and their ends in our DFT code, with the learned potential PET-MAD choosing the steps, 3 runs (155 atoms): 8,537 to 19,612 s each on 16 vCPUs (AMD EPYC, Intel Xeon).", "search for the lowest product with the learned potential PET-MAD and D3(BJ) (155 atoms): 789 s on 16 vCPUs (AMD EPYC).", "r²SCAN+rVV10 relaxation of a molecule in our DFT code, with the learned potential PET-MAD choosing the steps, 2 runs (15 atoms): 38 to 91 s each on 8 vCPUs (AMD EPYC, Intel Xeon).", "r²SCAN+rVV10 single point of a molecule in our DFT code, with a search for lower electronic states, 2 runs (15 atoms): 65 to 104 s each on 8 vCPUs (Intel Xeon).", "rev-vdW-DF2 single point in our DFT code, with a search for lower electronic states, 3 runs (126 to 155 atoms): 84 to 217 s each on 16 vCPUs (AMD EPYC, Intel Xeon, Intel Xeon 6975P-C).", "RPBE single point in our DFT code, with a search for lower electronic states, 3 runs (126 to 155 atoms): 46 to 156 s each on 16 vCPUs (AMD EPYC, Intel Xeon).", "HSE06-D3(BJ) single point in our DFT code, with a search for lower electronic states, 2 runs (140 to 155 atoms): 22 to 31 s each on one H100.", "ωB97M-V single point in our DFT code, with a search for lower electronic states, 2 runs (140 to 155 atoms): 61 to 67 s each on one H100.", "rev-vdW-DF2 single point of a molecule in our DFT code, with a search for lower electronic states (29 atoms): 98 s on 16 vCPUs (Intel Xeon).", "RPBE single point of a molecule in our DFT code, with a search for lower electronic states (29 atoms): 35 s on 16 vCPUs (AMD EPYC).", "HSE06-D3(BJ) single point of a molecule in our DFT code, with a search for lower electronic states, 2 runs (15 to 29 atoms): 11 to 13 s each on one H100.", "ωB97M-V single point of a molecule in our DFT code, with a search for lower electronic states, 2 runs (15 to 29 atoms): 16 to 37 s each on one H100.", "rev-vdW-DF2 single point of a molecule in our DFT code, with a search for lower electronic states (15 atoms): 47 s on 8 vCPUs (Intel Xeon).", "RPBE single point of a molecule in our DFT code, with a search for lower electronic states (15 atoms): 34 s on 8 vCPUs (Intel Xeon).", "HSE06-D3(BJ) single point in our DFT code, with a search for lower electronic states (126 atoms): 20 s on one H200.", "ωB97M-V single point in our DFT code, with a search for lower electronic states (126 atoms): 53 s on one H200.", "rev-vdW-DF2 single points on 6 structures in our DFT code, with a search for lower electronic states (155 atoms): 729 s on 16 vCPUs (AMD EPYC).", "RPBE single points on 6 structures in our DFT code, with a search for lower electronic states (155 atoms): 923 s on 16 vCPUs (Intel Xeon).", "HSE06-D3(BJ) single points on 6 structures in our DFT code, with a search for lower electronic states (155 atoms): 134 s on one H100.", "ωB97M-V single points on 6 structures in our DFT code, with a search for lower electronic states (155 atoms): 370 s on one H100.", "r²SCAN+rVV10 force constants by finite differences in our DFT code, 9 runs (29 to 155 atoms): 462 to 6,391 s each on 16 vCPUs (AMD EPYC, Intel Xeon, Intel Xeon 6975P-C).", "r²SCAN+rVV10 force constants by finite differences in our DFT code (15 atoms): 256 s on 8 vCPUs (AMD EPYC 9755)."]}